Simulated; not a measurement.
{"material": "amorphous SiO₂/largely crystalline HfO₂ with an oxide layer of 50% Mg and 50% Ti", "family": "dipole layers between amorphous silica and largely crystalline hafnia", "design": {"dopant": "Mg", "codopant": "Ti", "share": 50}, "added_cations_1e14_per_cm2": {"Mg": 3.63, "Ti": 3.63}, "method": "Learned potentials made this structure. NEP89 quenched the two films, and PET-MAD relaxed them, and then, with every mass set to 25 u, melted the middle of the stack at 5000 K, held it at 3200 K for 4.5 ps, cooled it to 1400 K in 9 ps and then to 100 K, and relaxed it. r²SCAN at 500 eV (PAW, Γ point, dipole correction) then relaxed it for up to 12 steps, towards 0.12 eV/Å. Atoms tagged 0 stayed where the potentials put them, and those tagged 2 moved as one body. The undoped stacks' and crystalline oxides' values were calculated beforehand in the DFT code, with the same PAW files. A threshold shift is the vacuum step of a blank, which is the same stack with a layer of HfO₂, less this stack's.", "check_against_measurements": "This method missed its check: for six elements, differences between mean shifts were 0.32 V off, where 0.25 was allowed and predicting no change gives 0.44. That supports a large change's direction, and not its size. The other quantities are unchecked. Measured with Ti alone, in other stacks: about +0.25 V for 1 nm of its oxide (Maeng et al., Applied Physics Letters 96, 082905, 2010).", "limits": "There is no silicon channel, gate metal or fixed charge, and the layer was put at the interface by hand. The potentials have no explicit long-range electrostatics. PET-MAD's energies favour large dipoles more than r²SCAN's do, so it probably exaggerates differences between layers. The slab's free faces can set its gap. The melt's height is fixed by an assumed volume for each oxide, which the added thickness mostly repeats.", "note": "This is one small glass. Its step scatters from glass to glass by 0.6 to 1.2 V, depending on the layer, so only the mean of many is a prediction. A state's shares are as the DFT code divides it among the atoms, and another division would give other shares.", "zero_of_the_shifts": "The blank only adds HfO₂ to HfO₂, which should shift nothing, yet its vacuum step lies 0.26 ± 0.05 V from that of the stack with no layer, for an unknown cause. So the zero of these shifts is unsure by about that much, and those from the blank were mostly more negative than the measured ones. This layer's mean shift is negative from the blank and positive from the stack with no layer, so the calculation doesn't show which way it moves a threshold.", "threshold_shift_of_all_cells_V": {"mean": -0.203, "standard_error": 0.084, "cells": 128, "mean_from_the_stack_with_no_layer": 0.062}, "r2SCAN": {"vacuum_step_hafnia_less_silica_eV": -2.643, "slab_gap_eV": 2.394, "highest_filled_state_shares": {"O": 0.93, "Si": 0.03, "Hf": 0.0, "Mg": 0.02, "Ti": 0.02}, "lowest_empty_state_shares": {"O": 0.19, "Si": 0.01, "Hf": 0.02, "Mg": 0.0, "Ti": 0.78}, "threshold_shift_V": 0.719, "largest_force_left_eV_per_angstrom": 0.073, "dopants": {"Mg": {"effective_coordination_number": 4.14, "oxygen_bond_angstrom": 1.993, "share_of_its_oxygens_on_Si": 0.59, "share_of_its_oxygens_on_Hf": 0.76}, "Ti": {"effective_coordination_number": 5.2, "oxygen_bond_angstrom": 1.948, "share_of_its_oxygens_on_Si": 0.27, "share_of_its_oxygens_on_Hf": 0.86}}, "Si_O_Si_bridges": 40, "oxygens_on_one_Si": 16, "O_O_bonds": 0}, "structure_from_the_learned_potentials": {"cell_angstrom": [10.5, 10.5, 28.0], "elements": "O O O O O Si O Si O O O O Si O Si O Si O Si O O O O Si O Si Si Si O Si O O O Si O Si Si O Si Si O O Si O O Si O Si O O O O O O O Si Si O O O O Si O O O O O O Si O O Si O O O O Hf O Hf Hf Hf Hf O O O O O O O Hf O O O O O O Hf O Hf Hf O O O O O O Hf O O O O Hf O Hf O O O Hf O Hf O O O O Hf O O O O O Hf Hf Hf O O Hf Hf O O Hf O Hf Hf Hf O Mg Ti O O O O O O O Mg Ti Mg O O Ti Ti Mg O O", "tags": "11101000101010011001111111101001000111111101001000110011101000000100001011211122222121222121112122121111212211212121222222112212221211111211211211111111111111111111", "positions_angstrom": [[4.308, 1.639, 10.387], [2.583, 7.443, 9.484], [5.106, 7.368, 10.148], [7.817, 4.798, 7.792], [3.275, 0.589, 13.532], [1.522, 1.25, 6.041], [5.402, 3.393, 7.535], [4.64, 0.647, 6.172], [8.444, 9.266, 13.535], [2.52, 8.545, 5.221], [3.943, 4.955, 9.511], [1.077, 5.396, 6.522], [4.793, 0.55, 9.342], [9.558, 6.74, 7.753], [8.636, 4.002, 6.636], [9.202, 0.986, 8.777], [3.183, 7.118, 12.998], [3.071, 0.876, 5.927], [10.462, 2.067, 8.394], [4.665, 7.815, 13.168], [2.135, 8.288, 12.575], [7.567, 6.89, 9.287], [2.841, 4.014, 16.862], [9.481, 3.524, 10.642], [0.741, 10.282, 13.736], [0.67, 8.807, 12.953], [5.471, 7.179, 14.42], [1.106, 8.886, 5.938], [8.119, 2.61, 10.427], [4.436, 5.568, 5.54], [0.708, 10.421, 5.478], [0.242, 2.796, 9.826], [4.964, 9.688, 5.538], [10.241, 6.297, 6.334], [1.336, 2.779, 5.435], [8.525, 9.206, 11.911], [3.737, 6.482, 10.153], [6.487, 0.472, 9.657], [5.954, 2.286, 14.471], [8.002, 1.031, 9.926], [2.899, 6.419, 14.462], [9.343, 4.99, 9.928], [2.011, 4.146, 6.068], [10.11, 8.706, 11.738], [1.316, 8.785, 7.565], [4.153, 4.334, 8.02], [4.916, 2.958, 13.357], [5.995, 3.208, 6.01], [0.04, 7.7, 5.556], [4.352, 5.691, 7.16], [6.504, 5.559, 11.315], [0.147, 7.875, 14.196], [7.597, 3.036, 5.905], [9.241, 5.176, 5.666], [3.423, 9.979, 9.324], [2.16, 0.261, 14.566], [6.63, 6.959, 10.605], [9.753, 3.099, 7.377], [7.377, 8.177, 11.442], [5.626, 4.54, 5.146], [3.855, 8.33, 7.46], [4.02, 8.399, 5.83], [4.667, 7.1, 5.094], [5.421, 1.825, 5.406], [1.115, 1.322, 7.586], [8.492, 5.854, 13.101], [2.792, 3.655, 7.421], [5.012, 0.698, 7.756], [2.661, 8.774, 8.482], [3.067, 4.83, 5.026], [2.117, 9.411, 15.528], [8.626, 5.834, 8.721], [2.198, 3.879, 14.377], [0.79, 2.572, 18.001], [2.217, 1.931, 22.973], [9.717, 2.924, 15.59], [4.089, 9.458, 18.89], [8.827, 3.145, 18.395], [7.466, 8.328, 22.546], [2.215, 5.742, 21.451], [0.466, 8.329, 22.549], [0.466, 3.078, 22.548], [7.466, 6.855, 21.158], [9.245, 0.302, 19.225], [0.465, 9.58, 20.964], [0.712, 7.991, 17.291], [0.467, 1.607, 21.158], [5.717, 7.183, 22.972], [0.467, 4.33, 20.965], [5.652, 7.086, 17.622], [9.214, 9.622, 22.919], [3.283, 6.125, 11.71], [2.141, 5.031, 19.297], [3.736, 2.301, 18.447], [9.215, 1.931, 22.972], [4.733, 5.362, 16.959], [3.967, 8.328, 22.549], [7.465, 1.606, 21.158], [7.479, 9.786, 15.342], [5.715, 5.742, 21.45], [9.415, 5.516, 19.284], [6.386, 0.744, 14.497], [5.614, 5.612, 19.334], [7.514, 6.044, 17.53], [2.216, 7.182, 22.974], [9.049, 8.234, 16.024], [5.715, 0.493, 21.448], [9.216, 7.181, 22.973], [6.985, 7.71, 14.583], [9.042, 8.255, 18.757], [3.964, 4.328, 20.967], [0.28, 9.331, 18.884], [7.465, 9.579, 20.962], [1.182, 3.395, 15.955], [3.964, 9.578, 20.965], [5.841, 8.351, 19.243], [2.213, 9.623, 22.922], [2.215, 0.493, 21.449], [0.466, 6.856, 21.159], [9.216, 0.493, 21.447], [5.716, 1.932, 22.973], [5.715, 4.374, 22.924], [5.727, 0.418, 19.296], [7.246, 3.272, 14.056], [7.466, 3.078, 22.549], [3.966, 1.606, 21.159], [0.394, 0.048, 17.316], [3.966, 6.854, 21.162], [7.464, 4.329, 20.965], [2.213, 4.373, 22.925], [7.45, 4.498, 18.865], [9.216, 5.742, 21.449], [7.404, 9.639, 18.77], [9.27, 5.742, 15.412], [0.385, 5.064, 17.25], [9.339, 1.538, 17.317], [4.011, 4.316, 18.617], [9.215, 4.371, 22.922], [2.191, 10.325, 19.259], [3.93, 4.479, 15.193], [5.716, 9.624, 22.921], [9.507, 6.631, 17.367], [9.02, 4.113, 14.018], [3.966, 3.077, 22.549], [5.99, 3.215, 18.467], [2.273, 1.104, 17.649], [5.298, 1.604, 17.725], [7.38, 0.795, 17.285], [3.627, 7.771, 18.024], [1.84, 1.46, 15.655], [4.17, 0.162, 17.261], [6.778, 8.824, 17.018], [9.756, 3.594, 12.249], [5.21, 2.696, 15.871], [6.107, 4.486, 12.724], [0.46, 4.237, 18.884], [2.841, 7.708, 16.176], [5.482, 5.548, 14.262], [4.81, 7.69, 15.793], [8.804, 7.152, 14.243], [0.086, 9.308, 15.764], [3.857, 1.747, 12.187], [8.476, 0.136, 11.205], [9.255, 0.196, 15.613]]}, "structure_after_r2SCAN": {"cell_angstrom": [10.5, 10.5, 28.0], "elements": "O O O O O Si O Si O O O O Si O Si O Si O Si O O O O Si O Si Si Si O Si O O O Si O Si Si O Si Si O O Si O O Si O Si O O O O O O O Si Si O O O O Si O O O O O O Si O O Si O O O O Hf O Hf Hf Hf Hf O O O O O O O Hf O O O O O O Hf O Hf Hf O O O O O O Hf O O O O Hf O Hf O O O Hf O Hf O O O O Hf O O O O O Hf Hf Hf O O Hf Hf O O Hf O Hf Hf Hf O Mg Ti O O O O O O O Mg Ti Mg O O Ti Ti Mg O O", "tags": "11101000101010011001111111101001000111111101001000110011101000000100001011211122222121222121112122121111212211212121222222112212221211111211211211111111111111111111", "positions_angstrom": [[4.22, 1.741, 10.277], [2.55, 7.437, 9.462], [5.067, 7.394, 10.064], [7.817, 4.798, 7.792], [3.257, 0.594, 13.392], [1.522, 1.25, 6.041], [5.402, 3.393, 7.535], [4.64, 0.647, 6.172], [8.433, 9.257, 13.418], [2.52, 8.545, 5.221], [3.935, 4.952, 9.503], [1.077, 5.396, 6.522], [4.752, 0.585, 9.328], [9.558, 6.74, 7.753], [8.636, 4.002, 6.636], [9.178, 1.015, 8.776], [3.138, 7.14, 12.887], [3.071, 0.876, 5.927], [10.462, 2.067, 8.394], [4.608, 7.859, 13.049], [2.089, 8.293, 12.427], [7.566, 6.916, 9.234], [2.821, 3.966, 16.678], [9.494, 3.546, 10.609], [0.709, 10.292, 13.57], [0.626, 8.817, 12.788], [5.43, 7.19, 14.267], [1.106, 8.886, 5.938], [8.108, 2.671, 10.405], [4.436, 5.568, 5.54], [0.708, 10.421, 5.478], [0.251, 2.802, 9.818], [4.964, 9.688, 5.538], [10.241, 6.297, 6.334], [1.336, 2.779, 5.435], [8.487, 9.243, 11.794], [3.717, 6.483, 10.099], [6.441, 0.545, 9.695], [5.907, 2.277, 14.316], [7.967, 1.093, 9.906], [2.852, 6.436, 14.345], [9.359, 5.021, 9.932], [2.011, 4.146, 6.068], [10.058, 8.723, 11.582], [1.316, 8.785, 7.565], [4.153, 4.334, 8.02], [4.838, 2.99, 13.254], [5.995, 3.208, 6.01], [0.04, 7.7, 5.556], [4.352, 5.691, 7.16], [6.477, 5.617, 11.233], [0.104, 7.881, 14.03], [7.597, 3.036, 5.905], [9.241, 5.176, 5.666], [3.415, 9.981, 9.334], [2.125, 0.26, 14.404], [6.593, 7.009, 10.512], [9.753, 3.099, 7.377], [7.31, 8.252, 11.337], [5.626, 4.54, 5.146], [3.855, 8.33, 7.46], [4.02, 8.399, 5.83], [4.667, 7.1, 5.094], [5.421, 1.825, 5.406], [1.115, 1.322, 7.586], [8.441, 5.84, 12.961], [2.792, 3.655, 7.421], [5.012, 0.698, 7.756], [2.661, 8.774, 8.482], [3.067, 4.83, 5.026], [2.076, 9.41, 15.362], [8.626, 5.834, 8.721], [2.15, 3.894, 14.193], [0.754, 2.565, 17.831], [2.188, 1.897, 22.789], [9.673, 2.91, 15.462], [4.063, 9.456, 18.705], [8.793, 3.146, 18.212], [7.438, 8.295, 22.362], [2.186, 5.708, 21.267], [0.437, 8.296, 22.365], [0.438, 3.044, 22.364], [7.438, 6.822, 20.974], [9.215, 0.289, 19.057], [0.437, 9.546, 20.78], [0.685, 7.986, 17.119], [0.438, 1.573, 20.975], [5.688, 7.15, 22.788], [0.438, 4.296, 20.782], [5.631, 7.072, 17.454], [9.185, 9.589, 22.736], [3.27, 6.108, 11.647], [2.112, 5.011, 19.117], [3.716, 2.28, 18.278], [9.186, 1.897, 22.788], [4.696, 5.347, 16.783], [3.938, 8.294, 22.366], [7.436, 1.572, 20.974], [7.438, 9.788, 15.182], [5.686, 5.708, 21.266], [9.383, 5.508, 19.104], [6.341, 0.737, 14.311], [5.585, 5.596, 19.154], [7.484, 6.026, 17.347], [2.187, 7.148, 22.791], [9.016, 8.233, 15.856], [5.686, 0.459, 21.264], [9.187, 7.148, 22.79], [6.948, 7.71, 14.423], [9.014, 8.25, 18.575], [3.935, 4.294, 20.783], [0.252, 9.326, 18.698], [7.437, 9.545, 20.779], [1.16, 3.398, 15.772], [3.935, 9.544, 20.781], [5.814, 8.34, 19.068], [2.185, 9.59, 22.739], [2.186, 0.459, 21.265], [0.437, 6.822, 20.975], [9.187, 0.46, 21.263], [5.687, 1.899, 22.789], [5.686, 4.34, 22.741], [5.703, 0.401, 19.118], [7.191, 3.265, 13.902], [7.437, 3.044, 22.365], [3.937, 1.572, 20.976], [0.359, 0.046, 17.144], [3.937, 6.821, 20.978], [7.435, 4.295, 20.781], [2.184, 4.339, 22.742], [7.414, 4.484, 18.682], [9.187, 5.709, 21.266], [7.383, 9.622, 18.593], [9.247, 5.743, 15.252], [0.368, 5.061, 17.07], [9.318, 1.54, 17.132], [3.982, 4.288, 18.429], [9.186, 4.338, 22.738], [2.163, 10.322, 19.08], [3.9, 4.475, 15.009], [5.688, 9.59, 22.738], [9.478, 6.628, 17.19], [8.965, 4.11, 13.913], [3.937, 3.044, 22.366], [5.953, 3.202, 18.296], [2.252, 1.112, 17.476], [5.289, 1.587, 17.534], [7.345, 0.787, 17.107], [3.588, 7.771, 17.871], [1.79, 1.458, 15.486], [4.145, 0.158, 17.077], [6.764, 8.804, 16.855], [9.794, 3.596, 12.21], [5.195, 2.675, 15.73], [6.06, 4.474, 12.567], [0.424, 4.227, 18.698], [2.797, 7.708, 16.03], [5.435, 5.563, 14.1], [4.78, 7.689, 15.649], [8.761, 7.157, 14.069], [0.042, 9.31, 15.587], [3.733, 1.832, 12.067], [8.45, 0.214, 11.192], [9.223, 0.192, 15.44]]}, "run_times": ["melt and quench of 2 cells with the learned potential PET-MAD, 64 runs (164 atoms): 3,174 to 5,339 s each on 4 vCPUs (AMD EPYC, Intel Xeon).", "r²SCAN relaxation, 128 runs (164 atoms): 105 to 850 s each on 16 vCPUs (AMD EPYC, Intel Xeon).", "HSE06 single point, 4 runs (164 atoms): 424 to 1,184 s each on 16 vCPUs (AMD EPYC, Intel Xeon)."]}